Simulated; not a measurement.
{"formula": "Ba2MgGa4Sn3", "space_group": "P-4m2", "property": "Mössbauer parameters", "of": {"nucleus": "119Sn"}, "method": {"name": "r²SCAN", "program": "dft", "known_error": "In our tests its isomer shifts missed 27 measured ones by 0.12 mm/s on average, and its splittings were typically a quarter off, and too large for tin(II)."}, "notes": ["The parameters are for atoms at rest. Velocities are for the γ ray of 23.87 keV. The splitting has the sign of eQVzz, for the excited level's tabulated quadrupole moment Q of −132 mb (Stone, IAEA, INDC(NDS)-0833, 2021). A site's number counts its element's sites in the structure's order.", "The isomer shift is against CaSnO₃ or SnO₂, from the density at the nucleus by a straight line that is fitted to the measured shifts of 27 sites. How well it ranks similar crystals hasn't been tested.", "Spin–orbit coupling is left out, which can move the gradients at and beside Sn. In our tests it moved some heavy elements' by next to nothing, and Bi's in Bi₂Se₃ by over half.", "The remaining notes are on the crystal's structure and ground state.", "r²SCAN puts grey tin, the reference for Sn, about 0.1 eV per atom too far below white tin, the metal (against the real difference in Mehl et al., arXiv:2010.07168). So a metal's formation energy can be about 0.1 eV too high for each Sn atom, as our fit to measured intermetallics also finds, with a wide scatter. That changes its energy above the hull only where elemental Sn is a competing phase."], "structure": {"cell": {"a": 4.955, "c": 10.911}, "sites": [["Ba", "2g", 0, 0.5, 0.2559], ["Mg", "1a", 0, 0, 0], ["Ga", "1c", 0.5, 0.5, 0.5], ["Ga", "1d", 0, 0, 0.5], ["Ga", "2g", 0, 0.5, 0.8736], ["Sn", "1b", 0.5, 0.5, 0], ["Sn", "2g", 0, 0.5, 0.6234]], "relaxed_in": "r²SCAN", "starting_structure": "a calculated one from the Alexandria database"}, "values": {"sites": {"Sn1": {"isomer_shift_mm_per_s": 2.27, "quadrupole_splitting_mm_per_s": 1.39, "Vzz_1e21_V_per_m2": -16.7, "asymmetry": 0, "Vzz_axis": "along c"}, "Sn2": {"isomer_shift_mm_per_s": 1.91, "quadrupole_splitting_mm_per_s": 0.13, "Vzz_1e21_V_per_m2": -1.52, "asymmetry": 0.54, "Vzz_axis": "along c (towards a neighbouring Ga)"}}, "mean_isomer_shift_mm_per_s": 2.03}, "ground_state": {"method": "r²SCAN", "program": "dft", "energy_above_hull_meV_per_atom": 77, "magnetic_order": "none"}, "notes_on_the_results": {"notes": ["At Sn2, a coarser mesh of k-points changes the quadrupole splitting by 0.02 mm/s.", "By Löwdin's projections, Sn1's valence shell holds 1.36 s and 2.66 p electrons, of which the p orbital along the axis of Vzz holds 0.98 electrons, and the two across it 0.84 each on average; Sn2's valence shell holds 1.22 s and 2.66 p electrons, of which the p orbital along the axis of Vzz holds 0.89 electrons, and the two across it 0.89 each on average. These counts move charge from anions to cations, so they compare only between sites with like neighbours, and to about 0.03 electron. In our tests an imbalance of under 0.2 electron followed the gradient poorly. In a few test crystals an s electron was worth about +3.6 mm/s of shift, and a p electron −0.4."]}, "run_times": {"this_property": ["r²SCAN single point with electric field gradients (10 atoms, 1,440 k-points): 35 s on 16 vCPUs (Intel Xeon).", "r²SCAN single point with electric field gradients (10 atoms, 648 k-points): 30 s on 4 vCPUs (AMD EPYC).", "r²SCAN single point (10 atoms, 384 k-points): 32 s on 4 vCPUs (AMD EPYC).", "Together these used 13 vCPU-minutes."]}}